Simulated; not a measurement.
{"formula": "Mn3FePt12", "space_group": "P4/mmm", "property": "magnetocrystalline anisotropy and orbital moments", "method": {"name": "r²SCAN with spin–orbit coupling, in the projected form, by second variation, summed by tetrahedra", "program": "dft", "known_error": "On 20 ferromagnetic metals in our tests, given their measured structures and orders, it had the measured easy direction for 16 and the anisotropy constant within a factor of two for 10, but another order can reverse its sign. r²SCAN has no unique form for spins that can tilt. On 60 random magnets with small cells, in the DFT code but with smearing, older PAW data and coarser k-meshes, the spin–orbit part in its multicollinear form, which we trust less, differed from the projected form's by a median of 21%, and had the other sign for 6. In the projected form, second variation came within 10% of self-consistent runs for 56 of the 58 of those that had both."}, "notes": ["With so heavy an element, second variation can be a third off a self-consistent result.", "The anisotropy is for 0 K, and includes the dipolar energy. We haven't tested the orbital moments against measurements.", "An element's sites are numbered as they come in the structure.", "The remaining notes are on the crystal's structure and ground state.", "r²SCAN puts the magnetic metals Cr, Fe and Co too low in energy beside many of their compounds, so one that has been made can seem unstable, most of all where that element is among its competing phases.", "r²SCAN can give a metal moments that are too large, or that the real one lacks, and can choose the wrong order."], "structure": {"cell": {"a": 3.904, "c": 15.626}, "sites": [["Mn", "1a", 0, 0, 0], ["Mn", "2g", 0, 0, 0.2498], ["Fe", "1b", 0, 0, 0.5], ["Pt", "1c", 0.5, 0.5, 0], ["Pt", "1d", 0.5, 0.5, 0.5], ["Pt", "2h", 0.5, 0.5, 0.2512], ["Pt", "4i", 0, 0.5, 0.1253], ["Pt", "4i", 0, 0.5, 0.3773]], "relaxed_in": "r²SCAN", "starting_structure": "a calculated one from the Alexandria database"}, "values": {"anisotropy_constant_MJ_per_m3": -0.3, "anisotropy_energy_meV_per_magnetic_atom": -0.11, "easy_plane_at_right_angles_to": "c", "direction_is_clear_of_the_k_point_error": true, "field_that_turns_it_out_of_the_plane_T": 0.81, "spin_magnetisation_T": 0.93, "orbital_moments_μB": {"spins along c": {"Mn1": 0.022, "Mn2": 0.022, "Fe": 0.067, "Pt1": 0.031, "Pt2": 0.075, "Pt3": 0.037, "Pt4": 0.023, "Pt5": 0.053}, "spins along a": {"Mn1": 0.02, "Mn2": 0.024, "Fe": 0.06, "Pt1": 0.026, "Pt2": 0.059, "Pt3": 0.03, "Pt4": 0.027, "Pt5": 0.058}}}, "ground_state": {"method": "r²SCAN", "program": "dft", "energy_above_hull_meV_per_atom": 2, "magnetic_order": "ferromagnetic"}, "notes_on_the_results": {"notes": ["Spin–orbit coupling is added to the collinear state by second variation. In r²SCAN the spin moments within atomic spheres are Mn1 4.06, Mn2 4.08, Fe 3.58, Pt1 0.25, Pt2 0.35, Pt3 0.27, Pt4 0.24, Pt5 0.33 μB. The magnetic atoms are taken to be those of Mn1, Mn2 and Fe.", "The spins lie in the plane at right angles to c. Along c they cost 0.111 meV per magnetic atom more, so K = −0.299 MJ/m³, to within about 0.143 from the k-points and how they are summed.", "In meV per magnetic atom, the energy along a less that along c is made of −0.109 from spin–orbit coupling in second variation with smearing, −0.002 from removing the smearing and +0.000 from the dipolar fields between the atoms (without a sample's shape). Half the change in each element's spin–orbit energy is Mn +0.014, Fe +0.009, Pt −0.075. That splits what two elements cause together equally between them, and would add up to the first part if second order were exact. Here the shares add up to −0.051, which is far from it, so they are at best a rough guide to which element causes the anisotropy.", "Orbital moments are means over a site's atoms, projected on orthogonalised (Löwdin) atomic orbitals, in second variation, and positive where parallel to the atom's spin.", "As a magnet it has no easy axis, and so no magnetic hardness.", "The dipolar part is summed over the spin density of the run without spin–orbit coupling. It leaves out each atom's field on itself, taking an atom to be all the points that lie nearest to it.", "In its projected form, r²SCAN sees the spin density only along the direction that is being tested, so a tilt of the spins away from that direction has no exchange field.", "By the DFT code's own check, second variation's spin–orbit part may be off even in sign, through terms of higher order in the coupling or too coarse a k-mesh.", "The finest k-mesh has 5,400 points. The directions' energies are summed on it by tetrahedra, which have no smearing but converge more slowly with the k-mesh. The density, the spin and orbital moments and the elements' shares have a Gaussian smearing of 0.1 eV. The PAW data and the cutoff, of 627 eV, are the defaults of the DFT code."]}, "run_times": {"this_property": ["r²SCAN single point (16 atoms, 200 k-points, spin-polarised): 26 s on 8 vCPUs (Intel Xeon).", "NumPy and SciPy, dipolar sum over the spin density: 6 s on 8 vCPUs (Intel Xeon).", "r²SCAN single point with force-theorem magnetic anisotropy, continued from the converged state, 2 runs (16 atoms, 200 k-points, spin-polarised): 3.7 min (1,600-point k-mesh for the non-self-consistent bands) and 7.7 min (5,400-point k-mesh for the non-self-consistent bands) on 8 vCPUs (Intel Xeon).", "Together these used 96 vCPU-minutes."]}}